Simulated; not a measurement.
{"formula": "LiSr2Fe2N3", "space_group": "C2/c", "property": "surface energy and band edges", "of": {"face": "(1 1 0)", "termination": "half a plane of N, with LiSrFe at 1.01 Å beneath it as cut"}, "method": {"name": "r²SCAN on a slab, with HSE06 for the band edges that are marked so", "program": "dft", "known_error": "Magnets with a gap are untested, and on ten faces of other crystals ionisation energies were on average 0.8 eV too low in r²SCAN and 0.4 eV off in HSE06, and up to 1.7 and 1.1 too low."}, "notes": ["The slab was started in the crystal's magnetic order, and no other was tried at the face.", "The band edges are the crystal's own, and leave out the face's states in the gap.", "The moments are sizes, for each element's outermost atoms, however deep those lie. Each is within a sphere whose radius is about 0.4 of its atom's shortest bond, so a change in that bond at the face changes the value by that alone.", "The cut leaves half of one plane on each side, and a face that ends in a whole plane can have very different values.", "The cut breaks 9.3 Sr–N (2.73 Å), 4.6 Fe–N (1.89 Å), 4.6 Li–N (1.98 Å) and 2.3 Fe–Fe (2.41 Å) bonds per nm², for the two new faces together.", "The slab's atoms weren't shaken in DFT, so any distortion that orders the orbitals at the face may have been missed. In our tests with a U on six faces whose ions have a choice of orbitals, shaking lowered two surface energies, by 12 and 23%.", "The slab is bare and stoichiometric. A learned potential (PET-OMat) chose its cut and starting positions, from which r²SCAN relaxed it, with its middle held. A reconstruction may have been missed.", "The remaining notes are on the crystal's structure and ground state.", "r²SCAN can choose the wrong magnetic order, or give one to a crystal that really has none."], "caution": "Some of these results are doubtful; see the notes after them.", "values": {"surface_energy_J_per_m2": 1.12, "ionisation_energy_eV": 2.54, "electron_affinity_eV": 1.85, "ionisation_energy_hse06_eV": 2.87, "electron_affinity_hse06_eV": 1.42, "gap_at_face_eV": 0.25, "empty_surface_states_below_conduction_bottom_eV": 0.43, "tensile_surface_stress_averaged_over_directions_N_per_m": -0.2, "outer_atoms_move_out_from_slab_middle_A": {"N": -0.84}, "moment_within_spheres_of_topmost_atoms_μB": {"Fe": 2.54}, "their_moment_within_spheres_in_the_crystal_μB": {"Fe": 2.44}}, "structure": {"cell": {"a": 6.56, "b": 11.387, "c": 6.558, "beta": 93.45}, "sites": [["Li", "4e", 0, 0.1855, 0.25], ["Sr", "8f", 0.2452, 0.0664, 0.901], ["Fe", "8f", 0.1305, 0.2956, 0.6076], ["N", "4e", 0, 0.5878, 0.25], ["N", "8f", 0.1375, 0.1389, 0.5152]], "relaxed_in": "r²SCAN", "starting_structure": "a calculated one from the Materials Project", "slab": {"atoms": 48, "thickness_A": 17.0, "surface_cell": {"a": 6.57, "b": 6.56, "gamma": 91.7}}}, "ground_state": {"method": "r²SCAN", "program": "dft", "energy_above_hull_meV_per_atom": 0, "magnetic_order": "antiferromagnetic"}, "notes_on_the_results": {"notes": ["Those differ slightly, which adds to the error of any difference between the runs, and can by itself fail a check.", "Relaxing forms new Li–N bonds of 1.88 Å in place of severed ones.", "It moves N atoms by up to 1.6 Å, so the values are of a face that has rearranged, and may no longer end as it was cut.", "Another cut of this face gives 1.06 J/m².", "The remaining notes are on the crystal's structure and ground state.", "Without a U, the gap in r²SCAN of a compound with moments on an open d shell can be several times too narrow."]}, "run_times": {"this_property": ["The learned potential PET-OMat, first guess at the structure, which DFT may not use (16 atoms): 8 s on 4 vCPUs (Intel Xeon).", "The learned potential PET-OMat, screening and relaxations of candidate slabs, 4 runs: from 70 s (at most 96 atoms, 1 face) to 3.8 min (at most 96 atoms, 14 faces) on 16 vCPUs, summing to 8.9 min.", "r²SCAN relaxation in a fixed cell, 9 runs (spin-polarised, cell with vacuum): from 62 s (48 atoms, 16 k-points, 5 steps) to 5.8 min (80 atoms, 24 k-points, 4 steps) on 16 vCPUs (AMD EPYC), summing to 18 min.", "r²SCAN single point, 10 runs (spin-polarised): from 16 s (32 atoms, 9 k-points, cell with vacuum) to 10 min (80 atoms, 54 k-points, cell with vacuum) on 16 vCPUs, summing to 23 min.", "r²SCAN single point (16 atoms, 864 k-points, spin-polarised): 7 s on one H100 GPU.", "r²SCAN single point (16 atoms, 150 k-points, spin-polarised): 93 s on 4 vCPUs (Intel Xeon).", "HSE06 single point with band energies (16 atoms, 32 k-points, bands at 4 k-points, spin-polarised): 54 s on 16 vCPUs (AMD EPYC).", "r²SCAN single point with band energies (16 atoms, 32 k-points, bands at 1 k-point, spin-polarised): 29 s on 4 vCPUs (Intel Xeon).", "r²SCAN single point with band energies, 3 runs (spin-polarised): from 14 s (16 atoms, 90 k-points, bands at 1 k-point) to 2.3 min (48 atoms, 25 k-points, bands at 20 k-points, cell with vacuum) on 16 vCPUs (AMD EPYC), summing to 4.7 min.", "HSE06 single point, 4 runs (spin-polarised, cell with vacuum): from 95 s (32 atoms, 9 k-points) to 9.5 min (48 atoms, 12 k-points) on 16 vCPUs (AMD EPYC), summing to 15 min.", "r²SCAN single point, 3 runs (spin-polarised, cell with vacuum): from 40 s (32 atoms, 9 k-points) to 5.3 min (48 atoms, 25 k-points) on 16 vCPUs (AMD EPYC), summing to 8.5 min.", "r²SCAN single point with band energies (48 atoms, 25 k-points, bands at 20 k-points, spin-polarised, cell with vacuum): 7.5 min on 16 vCPUs (AMD EPYC).", "Together these used 23 vCPU-hours and 7 s of an H100.", "These runs were for 4 cuts of its faces together."]}}